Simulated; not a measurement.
{"formula": "YMg2Ni9", "space_group": "R-3m", "property": "pair of antisites", "of": {"defect": "Mg and Y on each other's sites", "charge": 0}, "method": {"name": "r²SCAN supercell, relaxed in a fixed cell", "program": "dft", "known_error": "It wasn't checked against measurement; in our tests larger cells changed it by up to 0.52 eV, and may change it by more where the two atoms aren't neighbours or leave their sites."}, "notes": ["Two nearby atoms of unlike elements, from among Mg, Ni and Y, were exchanged in a ferromagnetic supercell of 48 atoms that repeats every 9.6 Å, and all atoms were relaxed in the fixed cell.", "An element's sites are numbered in the order in which the structure lists them."], "caution": "The crystal's structure or ground state is in some doubt; see the notes after the results.", "structure": {"cell": {"a": 4.809, "c": 23.393}, "sites": [["Y", "3a", 0, 0, 0], ["Mg", "6c", 0, 0, 0.144], ["Ni", "3b", 0, 0, 0.5], ["Ni", "6c", 0, 0, 0.3337], ["Ni", "18h", 0.1654, 0.8346, 0.2492]], "relaxed_in": "r²SCAN", "starting_structure": "a calculated one from the Materials Cloud three-dimensional crystals database, as copied in the data set Massive Atomic Diversity"}, "values": {"energy_to_exchange_two_nearby_atoms_eV": 0.79}, "ground_state": {"method": "r²SCAN", "program": "dft", "energy_above_hull_meV_per_atom": 0, "magnetic_order": "ferromagnetic"}, "notes_on_the_results": {"notes": ["The cheapest pair that stays exchanged is Mg–Y (3.37 Å), whose exchange takes 0.79 eV.", "The mean distance to the atoms that were nearest to each site goes from 2.84 to 2.89 Å with Y on Mg's site (3 Mg and 12 Ni, which end at 2.79 to 3.08 Å) and from 3.00 to 2.98 Å with Mg on Y's site (18 Ni, which end at 2.67 to 3.28 Å). Those atoms are each site's nearest before the swap, and needn't be so afterwards.", "It changes the crystal's net moment by −0.13 μB.", "A learned potential (PET-OMat) gave DFT its first guesses, and found no other low minimum by pushing the atoms around this pair, leaving aside any in which it goes back. Also relaxed: Ni3–Y (4.62 Å) from its first guess, 2.28 eV higher; Ni2–Y (5.55 Å) from a pushed guess, 3.95 eV higher; Ni2–Y (5.55 Å) from its first guess, 3.98 eV higher; Ni3–Y (4.60 Å) from its first guess, 4.24 eV higher; Ni3–Y (4.62 Å) from a pushed guess, 4.32 eV higher; Ni3–Y (4.60 Å) from a pushed guess, 4.41 eV higher. Part of that comparison is only on the relaxation's coarser k-points. Ni2–Y (2.78 Å) and Ni3–Y (3.11 Å) don't count, since on relaxing one of the two atoms goes back to its own site. Further pairs were relaxed only with that potential, which puts Mg–Ni2 (4.44 Å), Mg–Ni3 (2.78 Å), Mg–Ni2 (4.37 Å) and 4 more higher, though it can misrank them.", "The remaining notes are on the crystal's structure and ground state.", "DFT often gives a metal weak moments that the real one lacks, so this one's may not be real."]}, "run_times": {"this_property": ["The learned potential PET-OMat, relaxations of a supercell with an antisite pair, 2 runs (48 atoms): 43 s (3 defect positions) and 44 s (10 defect positions) on 16 vCPUs (AMD EPYC).", "r²SCAN relaxation in a fixed cell, 11 runs (48 atoms, 3×3×3 k-mesh, spin-polarised): from 47 s (3 steps) to 14 min (14 steps) on 16 vCPUs (Intel Xeon), summing to 44 min.", "r²SCAN single point, 14 runs (spin-polarised): from 31 s (12 atoms, 864 k-points) to 9.8 min (48 atoms, 6×6×6 k-mesh) on 16 vCPUs (Intel Xeon), summing to 37 min.", "r²SCAN single point (12 atoms, 108 k-points, spin-polarised): 21 s on 4 vCPUs (Intel Xeon).", "Together these used 22 vCPU-hours.", "Its runs, timed or not, include those on the perfect crystal."]}}